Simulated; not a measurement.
{"film": "Ir", "face": "Ir(111)", "precursor": "IrCp(CO)2", "co_reactants": ["HCHO"], "abbreviations": {"CpH": "cyclopentadiene, C5H6", "Cp": "cyclopentadienyl, C5H5"}, "about": "A calculated cycle of thermal atomic layer deposition (ALD), in growth on one face of the film itself, so it says nothing of nucleation on another material. Its values are calculated, and use a measurement only where they say so. The precursor and the process may never have been tried, and volatility wasn't calculated. * marks an adsorbed species, (g) a gas and (s) a solid. Formulas show which atoms are joined, and no multiple bonds.", "caveat": "In rev-vdW-DF2's tests of this slab with Cl, CO and an adatom, a finer k-mesh than the energies' moved an energy of adsorption by up to 0.02 eV (1.0%), a wider cell (where the site was the same) by 0.05 eV (2.3%), and more held layers by 0.06 eV (2.9%), where the percentages are of those energies' mean size.", "series": ["Thermal ALD on Ir(111) with HCHO, in which the metal's precursor changes", "Thermal ALD on Ir(111) from IrCp(CO)2, in which the co-reactant changes", "Thermal ALD from IrCp(CO)2 and HCHO, in which the film or its face changes"], "conditions": "IrCp(CO)2 at 10 Pa for 2 s, then HCHO at 100 Pa for 10 s, each followed by 5 s in vacuum.", "method": {"slab": "The slab was cut from the crystal at rev-vdW-DF2's lattice (a = 3.859 Å), and is 11.1 Å thick, with its lowest 67% of atoms held.", "dft": "Plane-wave PAW DFT in our DFT code. Each adsorbed fragment and each step was calculated alone on a slab about 11 to 14 Å wide. Learned potentials proposed poses and paths, and rev-vdW-DF2 gave the structures and the adsorbates' harmonic vibrations. r²SCAN+rVV10, optB88-vdW and RPBE are single points on those. optB88-vdW is close kin to rev-vdW-DF2, so their agreement shows little. RPBE has no dispersion, and can leave a molecule unbound on those structures, which acts as a false barrier to its landing, so its kinetics means little for bulky precursors.", "network": "The steps were listed by rule: the loss of each ligand, the scissions of small fragments, chosen transfers of H and of ligands, and the ways to volatile products. A step outside that list may be faster. A metal complex or silane that any of our cycles doses is taken only in the pose in which it lands, even where a step makes it on the face. Some have a form that is lower by 0.2 to about 2 eV, so such a step can be far too slow. A larger ligand breaks down only by the one or two routes that a rough search with the learned potential PET-MAD found easiest, and takes H in one order. That choice matters: for one Ru precursor, adding other cycles' carbon fragments cut the growth 7 to 600 times, and the precursor's own deposition thousands of times.", "rates": "Harmonic transition-state theory, on the adsorbates' own modes less a saddle's lowest, with those under 50 cm⁻¹ raised to that, and ideal gases with their full entropy. There's no tunnelling, and equivalent paths count once. Diffusion and a molecule's landing in its adsorbed state are assumed to have no barrier. An atom joins or leaves a solid, with no barrier, as a bare adatom. On a flat face a lone one usually lies well above the solid, so the last ligand may leave more easily at a real step or island. A metal atom can also do so with one of the face's O, as at a kink, and in a further run with one halogen. Either can give etching, which may or may not be real. Where DFT's layers of a compound film's own elements, or of Al or Zn, gather into islands, atoms also pass straight between those and the solids, which can speed etching as well as growth, though a step's values are a lone adatom's. Other atoms first have to leave theirs.", "simulation": "Our own mean-field rate equations, with 15 sites a nm² and nothing fitted to measurements, ran from the clean face for up to 100 cycles. Residues can go on building up for thousands, so even a growth that isn't marked as still changing may later fall, or stop. By-products never return, one with a metal, Si or B but no C or H leaves no faster than its vapour pressure in that functional allows (where it isn't also a reactant, and the calculated solids and 100 Pa of O2 can make it up; RPBE's is often many powers of ten above the others', and can give false etching), and the face keeps its structure. In a cycle, residues stay on top and block the face, and a solid that their chemical potentials favour is only noted. The precursor was also run by itself, on the steps that all its cycles on this face share, and once more with its metal's carbides, nitrides, oxides and phosphides free to grow and one atomic layer of the film within reach. Any carbon of its own can also become graphite, with no barrier, in a third such run, and in no other. In those three its own O, and its N except on a nitride, are crowded as its other fragments are. No other solid has a surface of its own, so the model can miss the growth of an oxide that ends a real window. The cycles ended sooner only where they repeated exactly, or were very slow to integrate. Any others are marked as still changing if their deposit varied by over 5% plus 0.005 atoms a nm² in the last 30, unless they swing. A swing's mean can depend on the time steps. Bare foreign adatoms that are under 1e-20 a site name no solid, unless the face also holds islands of them, or bare carbon chains.", "crowding": "A fragment's binding weakens as in DFT's layers of it, or of one with the same two or more atoms other than H, and steeply beyond the densest, which a small cell can make too sharp for a large ligand. Any other, and NH3, is raised by the layer's spreading pressure times its van der Waals footprint, and if it's volatile by at most its binding. Any attraction in DFT's layers is left out, unless single atoms gather into islands. A gas with a calculated vapour pressure counts as volatile above 1e-4 Pa, a sharp switch that can itself start or stop the growth. Only this cycle's own layers lend their curves, so another cycle on this face may crowd the same fragment differently. A molecule that may lie on top of the layer takes almost no room, so one that evaporates slowly can pile up past a layer. A metal complex's saddle is raised as its reactants are, and any other by the mean of its two sides. There are no hydrogen bonds between unlike species, so NH3 and H2O are hindered too much. In 5678 of our rev-vdW-DF2 calculations of a fragment or a saddle in a layer of another, made after this rule was chosen, the mean rise was 0.52 eV, and 0.80 eV by this rule, whose mean error was 0.50 eV (77% of the rises' mean size). 40% of those layers were of O, CO, Cl or F, and 75% on pure metals. A full layer can jam, since a step's products need their whole size in it, which can give a false lack of growth. Growth can be very sensitive to those sizes: making one residue 7% smaller cut one cycle's a hundredfold, and giving fragments that differ only in H their own sizes, in place of one, moved some onsets by over 200 K, in several functionals alike. The model also assumes that H crowds only H, that bare metal atoms crowd only each other, that a co-reactant's own O, N, halogen, Si, B, Al or Zn species crowd only each other (but for O beside a halide or oxide precursor), and that all the rest crowd each other. In DFT's layers those groups do crowd each other. The assumption stands in for a real layer's defects and for reactions on top of it, so the groups' amounts can add up to more than a real face holds. One further run has a single group. Where a layer was calculated in two cells, and its lone fragment binds more strongly in the wider one than in the narrower, that gain is left out, as is any smaller repulsion."}, "checks_against_measurements": ["This model missed our pass mark against published processes (70% of each outcome right, and temperatures within 50 K, better than guessing their median and 75% in order). So did an earlier version, whose cases guided its changes. It ran at its own doses, on flat faces, and is fitted to no case, but wasn't built blind to any. Growth counted, self-limited or not, at any temperature that the paper tried, unless one foreign solid stayed favoured. The figures are rev-vdW-DF2's. Its new cases are too few for a pass. Of 6 processes that grew the metal, it grew it in 3, but all of those are just old cases with one more dose. In 6 that grew an oxide or a nitride, it grew no metal, but nothing else either. For 7 precursors, its temperatures of decomposition were a mean 219 K from the published ones (42% of the absolute temperature; +162 K with its sign), or 120 K (23%; +40 K) if their carbon can become graphite, against 85 K for guessing their median. Many of the published ones are only upper bounds, and one is disputed. On the old cases, which are no test of the changes, it grew the metal in 19 of the 24 that did (RPBE in 4, and rev-vdW-DF2 in 2 if every adsorbate crowds every other), and wrongly in 3 of the 11 that didn't. It was off by 78 K (16%; +58 K) in 18 lowest reported temperatures of growth, against 47 K for guessing, and by 267 K (50%; +255 K) in 8 of decomposition, or 126 K (24%; +37 K) with graphite, against 86 K. Temperatures outside 50 to 650 °C count as those ends, and without graphite 9 of the 15 precursors didn't decompose below 650 °C. Most of the processes that grew the metal burn the ligands of Ru, Rh or Ir, and none confirms the model's growth from a chloride, or of a silicide or an aluminide.", "Against the tabulated enthalpies of 26 whole reactions of 12 precursors (halides, carbonyls and RuO₄), for each molecule of precursor, the mean absolute error was 1.57 eV (47% of the mean size) in rev-vdW-DF2, 1.59 (47%) in r²SCAN+rVV10, 1.94 (57%) in optB88-vdW and 1.76 (52%) in RPBE. Every one was too far uphill in every method, so the methods' spread doesn't show this error. VASP repeated three of them in all but RPBE, and was a further 0.05 to 0.36 eV uphill (2% to 13% of the error). In rev-vdW-DF2, 93 differences between them of over 0.3 eV (5.1 on average) were 15% off, and 95% had the right sign. So rev-vdW-DF2 missed our pass mark (0.5 eV and 15%). For 3 that burn two precursors' ligands, the mean absolute error was 5.53 eV (8.9% of the mean size) in rev-vdW-DF2, 4.46 (7.1%) in r²SCAN+rVV10, 5.67 (9.1%) in optB88-vdW and 4.88 (7.8%) in RPBE. So rev-vdW-DF2 missed our pass mark (the same).", "Against 15 barriers of small molecules on Ru, Rh, Ir and NiAl, derived from measurements (three are those of functionals that match molecular beams, one of them RPBE), the mean absolute error was 0.41 eV (46% of the mean size) in rev-vdW-DF2, 0.50 (55%) in r²SCAN+rVV10, 0.35 (39%) in optB88-vdW and 0.16 (18%) in RPBE. On average rev-vdW-DF2 put the 7 from the gas 0.56 eV (77%) too low, the 5 splittings on the surface 0.29 eV (31%) too low and the 3 recombinations 0.28 eV (22%) too high. In rev-vdW-DF2, 29 differences between them of over 0.2 eV (0.87 on average) were 58% off, and 86% had the right sign. So rev-vdW-DF2 missed our pass mark (0.2 eV and 25%, with differences under 50% off and 85% right in sign). RPBE met it. Trends between faces are barely tested. No measured case had a halogen, a precursor or a large ligand, or was on Mo or a silicide.", "Against 9 binding energies of H, O and small molecules on Ru, Rh and Ir, derived from measurements, the mean absolute error was 0.33 eV (29% of the mean size) in rev-vdW-DF2, 0.49 (43%) in r²SCAN+rVV10, 0.33 (29%) in optB88-vdW and 0.29 (25%) in RPBE. In rev-vdW-DF2, all of them were too strong. RPBE's error is mostly that of NH₃ and two alkanes, which it binds too weakly or not at all. In rev-vdW-DF2, 7 differences between them of over 0.2 eV (0.61 on average) were 25% off, and 100% had the right sign. So rev-vdW-DF2 missed our pass mark (0.2 eV and 25%, with differences under 50% off and 85% right in sign). Trends between faces are barely tested. No measured case had a halogen, a precursor or a large ligand, or was on Mo or a compound."], "this_network": {"fragments": 66, "steps": {"with a saddle": 95, "with an estimated top": 1}, "layers": 12}, "how_steps_are_given": "Each functional's list is the reaction energy and the barrier (electronic, in eV), and log10 of the rate constant per second at 200, 300 and 400 °C. All are for the bare face, and count from reactants that lie apart, so crowding changes them. A rate is the constant times each reactant's coverage, and a landing's is for one site at its dose's pressure. The bonds and the prefactor are rev-vdW-DF2's, and the prefactor goes with the electronic barrier at 300 °C. The lists of fastest steps rank only scissions, chosen transfers and desorption, and not additions or most other reverse steps, which may be faster.", "cycle": {"simulation": "rev-vdW-DF2's at 400 °C", "outcome": "no growth of Ir, with solid C favoured", "route": "A closed route for one unit of film, which doesn't run at any useful rate. It's pieced together from the commonest steps in any of that simulation's cycles, with a preference for taking up a co-reactant and for ordinary by-products.", "net": {"reaction": "IrCp(CO)2(g) + 1/2 HCHO(g) → Ir(s) + CpH(g) + 5/2 CO(g)", "electronic energy, and free energy at 200, 300 and 400 °C with each gas at 1 bar, in eV": {"rev-vdW-DF2": [1.38, -0.13, -0.42, -0.7], "r²SCAN+rVV10": [1.51, 0.0, -0.28, -0.57], "optB88-vdW": [1.3, -0.21, -0.5, -0.78], "RPBE": [1.41, -0.1, -0.38, -0.67]}, "agreement": "The functionals agree on the sign at 300 °C, where they differ by up to 0.22 eV, or 56% of its mean size.", "by_other_methods": {"about": "Enthalpy at 298 K, partly from measurement. The gases and the solid's free atoms are in each method, in Gaussians, with rev-vdW-DF2's vibrations. The atoms condense by their elements' measured enthalpies of sublimation (CRC Handbook, 2000), and a compound forms from its elements in rev-vdW-DF2. It has no spin–orbit coupling, whose lowering of a heavy atom would put deposition further downhill. No rate or simulation uses it. Against the tabulated enthalpies of 12 reductions of gaseous halides and oxides by H₂, the mean absolute error was 0.46 eV (20% of the mean size) in ωB97M-V, 0.55 (23%) in ωB97M(2) and 0.35 (15%) in CCSD(T). So ωB97M-V missed our pass mark (0.5 eV and 15%). On the 26 reactions by which the slabs' methods were checked, the mean absolute error was 0.72 eV (21% of the mean size) in ωB97M-V, 0.85 (25%) in ωB97M(2) and 0.32 (9.4%) in CCSD(T). On the 3 that burn ligands, the mean absolute error was 1.68 eV (2.7% of the mean size) in ωB97M-V, 1.68 (2.7%) in ωB97M(2) and 0.32 (2.1%) in CCSD(T) (on the 1 that gave a value). No scored case had Rh or Ir.", "enthalpy_at_25_°C_eV": {"CCSD(T)": 0.95, "ωB97M-V": 0.72, "ωB97M(2)": 1.57}}}, "doses": [{"dose": "IrCp(CO)2", "sum": "IrCp(CO)2(g) + H* → Ir(s) + CpH(g) + 2 CO(g)", "steps": [{"step": "IrCp(CO)2(g) → IrCp(CO)2*", "rev-vdW-DF2": [-3.55, 0.0, 3.7, 3.6, 3.6], "r²SCAN+rVV10": [-4.08, 0.0, 3.7, 3.6, 3.6], "optB88-vdW": [-3.45, 0.0, 3.7, 3.6, 3.6], "RPBE": [-1.36, 0.0, 3.7, 3.6, 3.6]}, {"step": "IrCp(CO)2* → IrCp(CO)* + CO*", "rev-vdW-DF2": [-0.35, 0.32, 9.5, 10.2, 10.7], "r²SCAN+rVV10": [-0.42, 0.3, 9.7, 10.4, 10.9], "optB88-vdW": [-0.41, 0.27, 10.1, 10.7, 11.1], "RPBE": [-0.88, 0.0, 13.0, 13.1, 13.1], "bonds_at_the_saddle": "Ir–C 2.41 Å", "log10_prefactor": 13.0}, {"step": "IrCp(CO)* → Ir(Cp)* + CO*", "rev-vdW-DF2": [-0.37, 0.06, 12.0, 12.1, 12.2], "r²SCAN+rVV10": [-0.42, 0.03, 12.3, 12.3, 12.4], "optB88-vdW": [-0.39, 0.05, 12.1, 12.2, 12.3], "RPBE": [-0.55, 0.04, 12.2, 12.3, 12.3], "bonds_at_the_saddle": "Ir–C 2.47 Å", "log10_prefactor": 12.6}, {"step": "Ir(Cp)* → Ir* + (Cp)*", "note": "Its top is the highest of several saddles.", "rev-vdW-DF2": [0.58, 1.16, -0.8, 1.2, 2.6], "r²SCAN+rVV10": [0.58, 1.19, -1.2, 0.9, 2.3], "optB88-vdW": [0.65, 1.24, -1.7, 0.4, 1.9], "RPBE": [1.27, 1.9, -8.7, -5.4, -3.0], "bonds_at_the_saddle": "Ir–C 2.44 Å", "log10_prefactor": 11.4}, {"step": "(Cp)* + H* → CpH*", "rev-vdW-DF2": [0.36, 0.94, 3.0, 4.7, 5.9], "r²SCAN+rVV10": [0.46, 0.98, 2.5, 4.3, 5.6], "optB88-vdW": [0.29, 0.99, 2.5, 4.3, 5.6], "RPBE": [0.26, 0.93, 3.0, 4.8, 6.0], "bonds_at_the_saddle": "C–H 1.46 Å", "log10_prefactor": 13.0}, {"step": "CpH* → CpH(g)", "rev-vdW-DF2": [2.48, 2.48, -7.1, -2.6, 0.5], "r²SCAN+rVV10": [2.87, 2.87, -11.3, -6.1, -2.5], "optB88-vdW": [2.35, 2.35, -5.7, -1.5, 1.4], "RPBE": [0.99, 0.99, 8.7, 10.4, 11.6], "log10_prefactor": 19.2}, {"step": "CO* → CO(g)", "times": "2", "rev-vdW-DF2": [2.18, 2.18, -6.5, -2.7, 0.0], "r²SCAN+rVV10": [2.43, 2.43, -9.2, -4.8, -1.8], "optB88-vdW": [2.13, 2.13, -6.0, -2.3, 0.4], "RPBE": [1.8, 1.8, -2.5, 0.7, 2.9], "log10_prefactor": 16.5}, {"step": "Ir* → Ir(s)", "reaction_energy_eV": {"rev-vdW-DF2": -1.83, "r²SCAN+rVV10": -1.93, "optB88-vdW": -1.73, "RPBE": -1.72}}]}, {"dose": "HCHO", "sum": "1/2 HCHO(g) → 1/2 CO(g) + H*", "steps": [{"step": "HCHO(g) → HCHO*", "times": "1/2", "rev-vdW-DF2": [-1.08, 0.0, 5.2, 5.1, 5.1], "r²SCAN+rVV10": [-1.33, 0.0, 5.2, 5.1, 5.1], "optB88-vdW": [-1.03, 0.0, 5.2, 5.1, 5.1], "RPBE": [-0.27, 0.0, 2.5, 2.3, 2.1]}, {"step": "HCHO* → HCO* + H*", "times": "1/2", "rev-vdW-DF2": [-0.62, 0.18, 11.6, 11.8, 12.0], "r²SCAN+rVV10": [-0.71, 0.21, 11.3, 11.6, 11.8], "optB88-vdW": [-0.61, 0.2, 11.4, 11.7, 11.9], "RPBE": [-0.69, 0.14, 12.0, 12.2, 12.3], "bonds_at_the_saddle": "C–H 1.15 Å", "log10_prefactor": 13.5}, {"step": "HCO* → CO* + H*", "times": "1/2", "rev-vdW-DF2": [-1.07, 0.51, 8.8, 9.6, 10.2], "r²SCAN+rVV10": [-1.16, 0.61, 7.7, 8.8, 9.5], "optB88-vdW": [-1.07, 0.5, 8.9, 9.7, 10.3], "RPBE": [-1.24, 0.36, 10.4, 10.9, 11.3], "bonds_at_the_saddle": "C–H 1.18 Å", "log10_prefactor": 14.1}, {"step": "CO* → CO(g)", "times": "1/2", "values": "as above"}]}]}, "competing_reactions": {"fastest_steps_of_each_reactant_and_ligand": {"IrCp(CO)2*": [{"step": "IrCp(CO)2* → IrCp(CO)* + CO*", "values": "as above"}, {"step": "IrCp(CO)2* → Ir(CO)2* + (Cp)*", "rev-vdW-DF2": [-0.21, 0.41, 9.0, 9.7, 10.2], "r²SCAN+rVV10": [-0.23, 0.41, 9.0, 9.7, 10.2], "optB88-vdW": [-0.23, 0.43, 8.7, 9.5, 10.0], "RPBE": [-0.46, 0.43, 8.7, 9.5, 10.0], "bonds_at_the_saddle": "Ir–C 2.40 Å", "log10_prefactor": 13.3}, {"step": "IrCp(CO)2* → Ir(cyclo[CCHCHCHCH])(CO)2* + H*", "rev-vdW-DF2": [-0.34, 0.69, 7.1, 8.2, 9.0], "r²SCAN+rVV10": [-0.44, 0.62, 7.9, 8.9, 9.5], "optB88-vdW": [-0.29, 0.8, 5.9, 7.3, 8.2], "RPBE": [-0.31, 0.69, 7.2, 8.3, 9.0], "bonds_at_the_saddle": "C–H 1.44 Å", "log10_prefactor": 14.3}, {"step": "IrCp(CO)2* → IrCp(CO)2(g)", "rev-vdW-DF2": [3.55, 3.55, -18.5, -11.9, -7.3], "r²SCAN+rVV10": [4.08, 4.08, -24.1, -16.6, -11.3], "optB88-vdW": [3.45, 3.45, -17.4, -11.0, -6.6], "RPBE": [1.36, 1.36, 4.8, 7.3, 9.1], "log10_prefactor": 19.3}], "HCHO*": [{"step": "HCHO* → HCO* + H*", "values": "as above"}, {"step": "HCHO* → HCHO(g)", "rev-vdW-DF2": [1.08, 1.08, 7.0, 8.8, 10.0], "r²SCAN+rVV10": [1.33, 1.33, 4.3, 6.6, 8.1], "optB88-vdW": [1.03, 1.03, 7.5, 9.2, 10.4], "RPBE": [0.27, 0.27, 13.0, 13.1, 13.1], "log10_prefactor": 18.3}, {"step": "HCHO* → CH2* + O*", "rev-vdW-DF2": [-0.17, 0.98, 3.4, 5.2, 6.4], "r²SCAN+rVV10": [-0.21, 1.03, 2.9, 4.8, 6.1], "optB88-vdW": [-0.15, 0.95, 3.8, 5.5, 6.6], "RPBE": [-0.14, 0.98, 3.5, 5.2, 6.4], "bonds_at_the_saddle": "C–O 2.16 Å", "log10_prefactor": 13.8}], "(Cp)*": [{"step": "(Cp)* → cyclo[CCHCHCHCH]* + H*", "rev-vdW-DF2": [0.6, 1.15, 2.8, 4.7, 6.0], "r²SCAN+rVV10": [0.56, 1.15, 2.8, 4.7, 6.0], "optB88-vdW": [0.66, 1.21, 2.1, 4.1, 5.6], "RPBE": [0.68, 1.21, 2.2, 4.2, 5.6], "bonds_at_the_saddle": "C–H 1.57 Å", "log10_prefactor": 14.8}, {"step": "(Cp)* → CHCHCHCHCH*", "rev-vdW-DF2": [0.11, 1.13, 1.6, 3.7, 5.1], "r²SCAN+rVV10": [0.09, 1.17, 1.3, 3.4, 4.8], "optB88-vdW": [0.15, 1.19, 1.0, 3.2, 4.7], "RPBE": [0.19, 1.21, 0.9, 3.0, 4.5], "bonds_at_the_saddle": "C–C 2.02 Å", "log10_prefactor": 13.6}], "CO*": [{"step": "CO* → CO(g)", "values": "as above"}, {"step": "CO* → C* + O*", "rev-vdW-DF2": [1.25, 3.12, -20.5, -14.8, -10.8], "r²SCAN+rVV10": [1.18, 3.24, -21.8, -15.9, -11.8], "optB88-vdW": [1.36, 3.23, -21.7, -15.8, -11.7], "RPBE": [1.66, 3.49, -24.5, -18.1, -13.6], "bonds_at_the_saddle": "C–O 1.82 Å", "log10_prefactor": 12.6}]}, "the_precursor_alone": {"about": "One dose and purge of the precursor on the clean face at 400 °C, in rev-vdW-DF2's simulation.", "gases_given_off_less_taken_up_per_nm2": {"CO(g)": 8.4, "IrCp(CO)2(g)": -4.2, "H2(g)": 3.7, "CpH(g)": 0.31}, "left_on_each_nm2": {"CCHCHCHC*": 3.9}, "one_of_its_routes": "IrCp(CO)2(g) → Ir(s) + CCHCHCHC* + 2 CO(g) + H2(g)", "steps": [{"step": "IrCp(CO)2(g) → IrCp(CO)2*", "values": "as above"}, {"step": "IrCp(CO)2* → IrCp(CO)* + CO*", "values": "as above"}, {"step": "IrCp(CO)* → Ir(Cp)* + CO*", "values": "as above"}, {"step": "Ir(Cp)* → Ir* + (Cp)*", "values": "as above"}, {"step": "(Cp)* → cyclo[CCHCHCHCH]* + H*", "values": "as above"}, {"step": "cyclo[CCHCHCHCH]* → CHCHCHCHC*", "rev-vdW-DF2": [-0.77, 0.88, 4.1, 5.6, 6.8], "r²SCAN+rVV10": [-0.87, 0.86, 4.3, 5.9, 7.0], "optB88-vdW": [-0.73, 0.92, 3.6, 5.3, 6.5], "RPBE": [-0.75, 0.9, 3.9, 5.5, 6.7], "bonds_at_the_saddle": "C–C 2.00 Å", "log10_prefactor": 13.4}, {"step": "CHCHCHCHC* → CCHCHCHC* + H*", "rev-vdW-DF2": [-0.17, 0.52, 9.1, 9.9, 10.5], "r²SCAN+rVV10": [-0.21, 0.49, 9.4, 10.2, 10.7], "optB88-vdW": [-0.2, 0.55, 8.8, 9.7, 10.3], "RPBE": [-0.25, 0.49, 9.4, 10.1, 10.7], "bonds_at_the_saddle": "C–H 1.32 Å", "log10_prefactor": 14.4}, {"step": "CO* → CO(g)", "times": "2", "values": "as above"}, {"step": "2 H* → H2*", "rev-vdW-DF2": [0.96, 1.01, 4.0, 6.0, 7.3], "r²SCAN+rVV10": [1.18, 1.19, 2.2, 4.4, 6.0], "optB88-vdW": [0.88, 0.95, 4.7, 6.5, 7.8], "RPBE": [0.77, 0.93, 4.9, 6.7, 7.9], "bonds_at_the_saddle": "H–H 0.76 Å", "log10_prefactor": 14.9}, {"step": "H2* → H2(g)", "rev-vdW-DF2": [0.05, 0.05, 11.1, 11.0, 11.0], "r²SCAN+rVV10": [0.06, 0.06, 11.0, 10.9, 10.9], "optB88-vdW": [0.06, 0.06, 11.0, 10.9, 10.9], "RPBE": [-0.02, 0.0, 11.8, 11.6, 11.5], "log10_prefactor": 11.4}, {"step": "Ir* → Ir(s)", "values": "as above"}]}, "by_thermodynamics": {"about": "Each reactant's most favourable overall reaction by itself or with the film, whatever its rate, among the calculated solids and this network's gases, by rev-vdW-DF2's free energy at 300 °C.", "IrCp(CO)2": {"reaction": "IrCp(CO)2(g) → Ir(s) + 19/4 C(s) + CO2(g) + 5/4 CH4(g)", "electronic energy, and free energy at 200, 300 and 400 °C with each gas at 1 bar, in eV": {"rev-vdW-DF2": [-3.67, -4.13, -4.22, -4.3], "r²SCAN+rVV10": [-3.79, -4.25, -4.34, -4.42], "optB88-vdW": [-3.68, -4.13, -4.22, -4.31], "RPBE": [-2.6, -3.05, -3.14, -3.23]}, "agreement": "The functionals agree on the sign at 300 °C, where they differ by up to 1.20 eV, or 30% of its mean size."}, "HCHO": {"reaction": "HCHO(g) → 1/2 CO2(g) + 1/2 CH4(g)", "electronic energy, and free energy at 200, 300 and 400 °C with each gas at 1 bar, in eV": {"rev-vdW-DF2": [-1.35, -1.21, -1.19, -1.17], "r²SCAN+rVV10": [-1.45, -1.31, -1.29, -1.28], "optB88-vdW": [-1.33, -1.19, -1.17, -1.15], "RPBE": [-1.36, -1.22, -1.21, -1.19]}, "agreement": "The functionals agree on the sign at 300 °C, where they differ by up to 0.12 eV, or 10% of its mean size."}}, "decomposition_in_the_gas": {"method": "Single points in Gaussian bases in our DFT code, on PBE0-D3(BJ) structures, for the single steps that a search with the learned potential OrbMol-v2 found likeliest. Saddles have transition-state theory's rates, and bonds that break without one a ceiling, from rejoining at every collision. The rates are for 10 Pa of the vapour in 100 Pa of N2, and are forward ones alone, so less is lost where the products rejoin. Surfaces, chains and routes of several steps aren't counted, and can be far faster. Against 5 measured rates of silanes' and aluminium alkyls' eliminations at high pressure, the rates were off by a mean factor of 18.1 in ωB97M-V, 19.8 in PBE0-D3(BJ) and 86.0 in r²SCAN-D4. As free-energy barriers, in ωB97M-V, 8 differences between them of over 0.2 eV (0.68 on average) were 29% off, and 100% had the right sign. So ωB97M-V missed our pass mark (tenfold, with differences under 50% off and 85% right in sign). No transition metal's rate was checked, nor the slowing at low pressure. These rates aren't in the simulation.", "IrCp(CO)2": {"fastest_at_400_°C": "IrCp(CO)2 → IrCp(CO) + CO", "doubts": ["Some of these results are doubtful; see the notes after them."], "log10 of a ceiling on the calculated channels' forward rate per second at 200, 300 and 400 °C": {"ωB97M-V": [-11.3, -6.1, -2.4], "PBE0-D3(BJ)": [-14.3, -8.5, -4.5], "r²SCAN-D4": [-14.4, -8.6, -4.6], "ωB97M(2)": [-14.0, -8.3, -4.4], "CCSD(T)": [-12.7, -7.2, -3.4]}, "notes_on_the_results": {"doubts": ["The fastest channel, IrCp(CO)2 → IrCp(CO) + CO, needs a change of spin, so its real rate may be lower by many powers of ten."]}}, "HCHO": {"fastest_at_400_°C": "HCHO → CO + H2", "log10 of the calculated channels' forward rate per second at 200, 300 and 400 °C": {"ωB97M-V": [-27.2, -20.6, -16.0], "PBE0-D3(BJ)": [-26.6, -20.1, -15.5], "r²SCAN-D4": [-25.1, -18.9, -14.5], "ωB97M(2)": [-28.1, -21.3, -16.5], "CCSD(T)": [-27.1, -20.5, -15.9]}}}}, "simulated_growth": {"about": "Simulated every 25 °C. Growth is the metal's atoms a nm² in the last cycle, and counts from 0.15. It's unlimited, as in chemical vapour deposition, if it's over 30 or if a dose of the precursor by itself still deposits over a quarter as much after 200 to 1,900 s of it, on the shared steps, which lack any traps or routes that this cycle's add. That deposit may then still be changing, by tenfold or more. What one reactant deposits otherwise is named at about that share, and etching is a net loss of the metal. Such rates assume an endless supply of gas. Self-limited growth needn't be saturated, since the cycle may clear the residues that stop a reactant by itself. A window is where growth is self-limited, the metal's share of the deposit is within 9 at.% of the film's, the precursor doesn't go on depositing with its residues, and no foreign solid is named. One is named only if it's favoured at the end of every dose (in unlimited growth, of the precursor's), among the elements and the incomplete set of compounds, nearly all binary, that were calculated. The face also has to hold over one atom a nm² of each of its foreign elements, even if only in whole ligands, so a solid may be favoured within a window too. Of several, the one that gains most for each of its atoms is named, though another may be more stable. All four functionals put every checked deposition from a halide, a carbonyl or RuO4 too far uphill, by about half of its enthalpy's mean size, so a lack of growth, or etching, may be false even where they agree.", "doubt": "As the precursor lands, a ligand already lets go of much of its hold on the metal, so its binding includes that, and its first barriers aren't those of the whole molecule. Whether a search finds such a form is partly chance, and can make similar precursors' binding differ by over 2 eV. The precursor's carbon has no sink in the model's main runs, so any that stays shuts the face, and limits the growth by assumption. A lack of deposition by the precursor alone, or a window's upper end, is therefore no sign that it's stable. In the other limit, if its carbon can also become graphite with no barrier, which may be too easy, the precursor alone first goes on depositing at 450 °C in rev-vdW-DF2. Only bare C atoms and chains become graphite, so any other fragments can jam the face, and delay that by over 100 K.", "rev-vdW-DF2": {"outcomes": {"50 °C": "no growth of Ir", "75 to 650 °C": "no growth of Ir, with solid C favoured"}, "°C": [100, 150, 200, 250, 300, 350, 400], "Ir in a cycle": [0, 0.012, 0, 0, 0, 0, 0], "Ir from the precursor alone, with no sink for its carbon": [0, 0.024, 0, 0, 0, 0, 0], "Ir from the precursor alone, if its residues can form solids, and its carbon graphite, with no barrier": [0, 0.024, 0, 0, 0, 0, 0], "still_changing_in_the_last_cycle": "150 °C", "earlier_cycles_that_did_grow_where_the_last_doesn't,_if_ten_or_more": {"175 °C": 11}, "C left in broken ligands by its first dose": [8.5, 6.3, 13, 19, 19, 19, 19], "at_400_°C_where_the_cycles_give_no_growth": {"left_on_each_nm2": {"CCHCHC*": 2.5, "CCHCHCHC*": 1.7}, "most_limiting_step": "None was confirmed. Making CHCHCHCHC* → CHCHCHC* + CH* ten times faster both ways raises the growth a few cycles later from 0.00086 to 0.0028, the most of 24 tried that pile up no residue, but that gain fades. Over the last 20 of 200 more cycles the mean growth is 7.3e-05 with that haste, and 0.00024 without. No other step was followed so long."}}, "r²SCAN+rVV10": {"outcomes": {"50 °C": "no growth of Ir", "75 to 650 °C": "no growth of Ir, with solid C favoured"}, "°C": [100, 150, 200, 250, 300, 350, 400], "Ir in a cycle": [0, 0, 0, 0, 0, 0, 0], "Ir from the precursor alone, with no sink for its carbon": [0, 0.024, 0, 0, 0, 0, 0], "Ir from the precursor alone, if its residues can form solids, and its carbon graphite, with no barrier": [0, 0.024, 0, 0, 0, 0, 0], "still_changing_in_the_last_cycle": "175 °C", "C left in broken ligands by its first dose": [5.2, 5.3, 6.8, 19, 19, 19, 19], "at_400_°C_where_the_cycles_give_no_growth": {"left_on_each_nm2": {"CCHCHCHC*": 2.8, "CCHCHC*": 1.2}, "most_limiting_step": "None was confirmed. Making CCHCHCHC* → CHCHCHC* + C* ten times faster both ways raises the growth a few cycles later from 0.00087 to 0.0042, the most of 26 tried that pile up no residue, but that gain fades. Over the last 20 of 200 more cycles the mean growth is 0.00022 with that haste, and 0.00047 without. No other step was followed so long."}}, "optB88-vdW": {"outcomes": {"50 °C": "no growth of Ir", "75 to 625 °C": "no growth of Ir, with solid C favoured", "650 °C": "self-limited growth, with solid C favoured"}, "°C": [100, 150, 200, 250, 300, 350, 400], "Ir in a cycle": [0, 0.011, 0, 0, 0, 0, 0], "Ir from the precursor alone, with no sink for its carbon": [0, 0.019, 0, 0, 0, 0, 0], "Ir from the precursor alone, if its residues can form solids, and its carbon graphite, with no barrier": [0, 0.019, 0, 0, 0, 0, 0], "still_changing_in_the_last_cycle": "175 °C", "earlier_cycles_that_did_grow_where_the_last_doesn't,_if_ten_or_more": {"200 °C": 11}, "C left in broken ligands by its first dose": [2.9, 2.2, 2.5, 17, 19, 19, 19], "at_400_°C_where_the_cycles_give_no_growth": {"left_on_each_nm2": {"CCHCHCHC*": 2.2, "CCHCHC*": 1.9}, "most_limiting_step": "None was confirmed. Making CHCHCHCHC* → CHCHCHC* + CH* ten times faster both ways raises the growth a few cycles later from 0.00069 to 0.0033, the most of 26 tried that pile up no residue, but that gain fades. Over the last 20 of 200 more cycles the mean growth is 0.00024 with that haste, and 0.00026 without. No other step was followed so long."}}, "RPBE": {"outcomes": {"50 to 125 °C": "no growth of Ir", "150 to 425 °C": "no growth of Ir, with solid C favoured", "450 to 650 °C": "self-limited growth, with solid C favoured"}, "°C": [100, 150, 200, 250, 300, 350, 400], "Ir in a cycle": [0, 0, 0, 0.0065, 0, 0, 0], "Ir from the precursor alone, with no sink for its carbon": [0, 0, 0, 0, 0.0099, 0.014, 0], "Ir from the precursor alone, if its residues can form solids, and its carbon graphite, with no barrier": [0, 0, 0, 0, 0.01, 0.017, 2.1], "still_changing_in_the_last_cycle": "275 °C", "C left in broken ligands by its first dose": [0, 0, 0, 0.023, 0.49, 5.5, 13], "at_400_°C_where_the_cycles_give_no_growth": {"left_on_each_nm2": {"CCHCHC*": 4.3}, "most_limiting_step": "CHCHC* → CHC* + CH*, in the dose and purge of HCHO. Its barrier on the bare face is 1.29 eV. Made ten times faster both ways, it raises the growth a few cycles later from 0.00061 to 0.011, the most of 14 tried that pile up no residue. Over the last 20 of 200 more cycles the mean growth is 0.025 with that haste, and 0.00061 without."}}, "rev-vdW-DF2, if every adsorbate crowds every other": {"50 to 75 °C": "no growth of Ir", "100 to 550 °C": "no growth of Ir, with solid C favoured", "575 to 650 °C": "self-limited growth, with solid C favoured"}}, "one_simulated_cycle": {"about": "Cycle 100 of rev-vdW-DF2's simulation at 400 °C, on each nm². Only the largest amounts are given.", "doses": [{"dose": "IrCp(CO)2", "gases_given_off_less_taken_up": {}, "left_after_its_purge": {"CCHCHC*": 2.5, "CCHCHCHC*": 1.7}}, {"dose": "HCHO", "gases_given_off_less_taken_up": {"HCHO(g)": -24, "H2(g)": 24, "CO(g)": 24}, "left_after_its_purge": {"CCHCHC*": 2.5, "CCHCHCHC*": 1.7}}]}, "simulated_window_up_to_400_°C": {"rev-vdW-DF2": "none", "r²SCAN+rVV10": "none", "optB88-vdW": "none", "RPBE": "none", "agreement": "No functional has one.", "rev-vdW-DF2, if every adsorbate crowds every other": "none"}}